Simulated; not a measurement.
{"material": "Pnma Ru₂Si(001) on P6₃/mmc Ti₂AlC(0001)", "family": "joints between two conductors", "design": {"substrate": "Ti2AlC", "film": "Ru2Si", "fit": 1}, "method": "One abrupt interface between two stoichiometric slabs in vacuum, at 0 K, with the film strained to the substrate. Indices are on the axes of each space group's standard setting. Each crystal was relaxed beforehand in r²SCAN+rVV10 in VASP. The learned potential PET-MAD ranked its faces and endings, and with D3 chose the arrangement, and but for magnetic metals and some other magnets set the film's thinning and inner displacements and each slab's far face, which DFT holds as they are. r²SCAN+rVV10 in our DFT code (PAW, 480 eV, dipole correction) relaxed up to 6 Å on each side of the interface, and the same atoms of each slab alone, for up to three pairs of endings. The values are those of the pair with the highest work of separation less the cost of its two cuts, which is the potential's less what the bare slabs gain in DFT.", "check_against_measurements": {"summary": "The works were compared with published values for 30 pairs. The 6 pairs of solid elements, whose values rest on estimated surface energies, were 0.27 J/m² off (root mean square), but the 24 of a metal on a carbide, nitride or boride, mostly measured as liquid drops and then raised by 28% (the median by which the solid metals' calculated surface energies exceed their liquids' measured surface tensions), were 1.3 J/m² too high on average, and their differences hardly beat predicting none (1.15 against 1.26 J/m²). The work functions of 41 faces, nearly all of elements, were 0.31 eV off, and 0.11 eV too low on average. Works between other compounds, and the distance, are unchecked. About a fifth of the library was added after this comparison: most of its magnets, ordered alloys and semimetals, every crystal of over 24 atoms, and those with Pr, Nd or a noble gas.", "properties": {"work of separation": {"bar": "missed, with an error in a change of 1.18 J/m², against a bar of 0.45 and 1.44 for predicting no change", "least_change_taken_as_resolved": "1.45 J/m²"}, "contact potential": {"bar": "missed, with an error in a change of 0.41 eV, against a bar of 0.30 and 0.82 for predicting no change", "least_change_taken_as_resolved": "0.45 eV"}}}, "warnings": ["Nothing tests how far the two crystals would react in time, or whether this interface could be grown. Other faces, endings or oxygen contents can give very different values."], "substrate": {"formula": "Ti2AlC", "space_group": "P6_3/mmc", "lattice_lengths_A": [3.052, 3.052, 13.682], "face": "(0001)", "cells_in_the_ending": 1, "outer_planes_before_relaxing": "Ti, C at 1.1 Å, Ti at 2.3 Å", "on_the_relaxed_bare_face": "each element's outermost atom lies at a depth of 0.0 Å for Ti, 1.1 Å for C and 4.6 Å for Al", "bare_work_function_eV": 4.82}, "film": {"formula": "Ru2Si", "space_group": "Pnma", "lattice_lengths_A": [5.26, 4.004, 7.383], "face": "(001)", "cells_in_the_ending": 1, "outer_planes_before_relaxing": "RuSi, Ru at 1.1 Å, Ru at 1.6 Å, RuSi at 2.6 Å", "on_the_relaxed_bare_face": "each element's outermost atom lies at a depth of 0.0 Å for Ru and 0.1 Å for Si", "note": "The lattice lengths are the unstrained crystal's, and the bare levels the strained film's.", "bare_work_function_eV": 4.7}, "fit": "3 cells of Ru₂Si(001) on 8 of Ti₂AlC(0001), with [100] along [1-100], in 64.5 Å² and 136 atoms; the film is strained by +1.6% and +0.5% in the plane and −0.9% along its normal", "values": {"work_of_separation_J_per_m2": 5.01, "shortest_distance_across_A": 2.42, "contact_potential_eV": -0.12}, "standard_errors": {}, "definitions": {"work_of_separation_J_per_m2": "The energy to part the interface into two relaxed slabs, with the film still strained.", "shortest_distance_across_A": "The shortest distance between an atom of the substrate and one of the film.", "contact_potential_eV": "The film's work function less the substrate's, on the bare faces that join."}, "search": ["the learned potential PET-MAD, with D3's dispersion, relaxed 32 placings of 2 pairs of endings, and has a work of separation of 5.45 J/m² for this one", "Ti₂AlC ends, before relaxing and in one cell of its face, in Ti, C at 1.1 Å, Ti at 2.3 Å", "Ru₂Si ends, before relaxing and in one cell of its face, in RuSi, Ru at 1.1 Å, Ru at 1.6 Å, RuSi at 2.6 Å"], "other_endings": ["in the same DFT with Ti₂AlC ending in Al, Ti at 2.3 Å, which ranks 1.43 J/m² behind: contact potential +0.41 eV and work of separation 3.61 J/m², with a bare work function of 4.29 eV for Ti₂AlC and Ru–Al nearest across (its joined cell's furthest atom, of Ru, moved 0.67 Å)"], "bonding": "shortest distance across 2.42 Å (Ru–Ti, the film's atom first); contacts within 1.17 times their covalent radii and 0.7 Å of both atoms' shortest: Ru–Ti 21.7 per nm² at 2.42–3.15 Å, Si–Ti 13.9 per nm² at 2.58–3.03 Å", "structure": {"cell_A": [[0.0, 5.286, 0.0], [-12.208, 0.0, 0.0], [0.0, 0.0, 40.32]], "symbols": "Al Ti C Ti Al Ti C Ti Al Ti C Ti Al Ti C Ti Al Ti C Ti Al Ti C Ti Al Ti C Ti Al Ti C Ti Al Ti C Ti Al Ti C Ti Al Ti C Ti Al Ti C Ti Al Ti C Ti Al Ti C Ti Al Ti C Ti Al Ti C Ti Ru Si Ru Ru Si Ru Ru Si Ru Ru Si Ru Ru Si Ru Ru Si Ru Ru Si Ru Ru Si Ru Ru Si Ru Ru Si Ru Ru Si Ru Ru Si Ru Ru Si Ru Ru Si Ru Ru Si Ru Ru Si Ru Ru Si Ru Ru Si Ru Ru Si Ru Ru Si Ru Ru Si Ru Ru Si Ru Ru Si Ru Ru Si Ru", "substrate_atoms": 64, "positions_from_the_learned_potential_A": [[-9.15, 1.76, 6.97], [-7.63, 0.88, 9.2], [-9.15, 5.29, 10.37], [-9.15, 1.76, 11.51], [-7.63, 0.88, 13.76], [-9.16, 1.77, 15.98], [-9.15, 5.26, 17.12], [-7.63, 0.9, 18.22], [-10.68, 4.4, 6.97], [-9.15, 3.52, 9.2], [-10.68, 2.64, 10.37], [-10.68, 4.4, 11.51], [-9.16, 3.52, 13.76], [-10.69, 4.4, 15.99], [-10.67, 2.65, 17.1], [-9.15, 3.53, 18.39], [-6.1, 1.76, 6.97], [-4.58, 0.88, 9.2], [-6.1, 5.29, 10.37], [-6.1, 1.76, 11.51], [-4.58, 0.88, 13.76], [-6.08, 1.76, 16.0], [-6.08, 0.0, 17.16], [-4.6, 0.9, 18.48], [-7.62, 4.4, 6.97], [-6.1, 3.52, 9.2], [-7.63, 2.64, 10.37], [-7.63, 4.4, 11.51], [-6.1, 3.52, 13.76], [-7.62, 4.4, 15.99], [-7.64, 2.65, 17.1], [-6.12, 3.51, 18.31], [-3.05, 1.76, 6.97], [-1.52, 0.88, 9.2], [-3.05, 5.29, 10.37], [-3.05, 1.76, 11.51], [-1.53, 0.88, 13.76], [-3.05, 1.74, 16.06], [-3.05, 0.02, 17.22], [-1.51, 0.89, 18.48], [-4.57, 4.4, 6.97], [-3.05, 3.52, 9.2], [-4.58, 2.64, 10.37], [-4.58, 4.4, 11.51], [-3.05, 3.52, 13.76], [-4.56, 4.41, 16.05], [-4.58, 2.62, 17.17], [-3.05, 3.49, 18.33], [-12.2, 1.76, 6.97], [-10.68, 0.88, 9.2], [-12.21, 5.29, 10.37], [-12.21, 1.76, 11.51], [-10.68, 0.88, 13.76], [-0.02, 1.76, 16.0], [-0.02, 0.0, 17.16], [-10.68, 0.9, 18.22], [-1.52, 4.4, 6.97], [-12.21, 3.52, 9.2], [-1.52, 2.64, 10.37], [-1.52, 4.4, 11.51], [0.0, 3.52, 13.76], [-1.54, 4.41, 16.05], [-1.52, 2.62, 17.18], [-12.19, 3.51, 18.31], [-9.17, 4.48, 33.35], [-9.17, 1.68, 33.26], [-7.13, 3.36, 32.62], [-7.13, 0.8, 32.13], [-9.16, 4.94, 31.1], [-9.16, 2.44, 30.96], [-7.13, 4.18, 30.07], [-7.13, 1.72, 29.82], [-9.16, 0.6, 28.92], [-9.16, 3.24, 28.39], [-7.13, 4.37, 27.54], [-7.13, 1.53, 27.34], [-9.16, 5.07, 26.35], [-9.16, 2.24, 26.15], [-7.13, 3.36, 25.3], [-7.13, 0.7, 24.78], [-9.17, 4.92, 23.84], [-9.16, 2.49, 23.72], [-7.09, 4.16, 22.67], [-7.13, 1.71, 22.67], [-9.17, 0.66, 21.63], [-9.17, 3.35, 21.06], [-7.2, 4.85, 20.4], [-7.14, 2.06, 20.3], [-1.03, 4.48, 33.35], [-1.03, 1.68, 33.26], [-11.2, 3.36, 32.62], [-11.2, 0.8, 32.13], [-1.03, 4.94, 31.1], [-1.03, 2.44, 30.96], [-11.2, 4.18, 30.07], [-11.2, 1.72, 29.82], [-1.03, 0.6, 28.92], [-1.03, 3.24, 28.39], [-11.2, 4.37, 27.54], [-11.2, 1.53, 27.34], [-1.03, 5.07, 26.35], [-1.03, 2.24, 26.15], [-11.2, 3.36, 25.3], [-11.2, 0.7, 24.78], [-1.06, 4.92, 23.84], [-1.03, 2.51, 23.74], [-11.24, 4.16, 22.67], [-11.2, 1.71, 22.67], [-0.99, 0.75, 21.6], [-1.02, 3.52, 20.75], [-11.14, 4.86, 20.4], [-11.19, 2.06, 20.3], [-5.1, 4.48, 33.35], [-5.1, 1.68, 33.26], [-3.06, 3.36, 32.62], [-3.06, 0.8, 32.13], [-5.09, 4.94, 31.1], [-5.09, 2.44, 30.96], [-3.06, 4.18, 30.07], [-3.06, 1.72, 29.82], [-5.1, 0.6, 28.92], [-5.09, 3.24, 28.39], [-3.06, 4.37, 27.54], [-3.06, 1.53, 27.34], [-5.09, 5.07, 26.35], [-5.1, 2.24, 26.15], [-3.06, 3.36, 25.3], [-3.06, 0.7, 24.79], [-5.07, 4.93, 23.84], [-5.09, 2.51, 23.74], [-3.06, 4.14, 22.64], [-3.06, 1.68, 22.7], [-5.14, 0.75, 21.6], [-5.1, 3.52, 20.75], [-3.06, 5.02, 20.47], [-3.06, 2.12, 20.39]], "relaxed_positions_A": [[-9.15, 1.76, 6.97], [-7.63, 0.88, 9.2], [-9.15, 5.29, 10.37], [-9.15, 1.76, 11.51], [-7.63, 0.88, 13.76], [-9.16, 1.78, 15.99], [-9.16, 5.28, 17.14], [-7.62, 0.91, 18.23], [-10.68, 4.4, 6.97], [-9.15, 3.52, 9.2], [-10.68, 2.64, 10.37], [-10.68, 4.4, 11.51], [-9.16, 3.52, 13.76], [-10.68, 4.4, 16.0], [-10.68, 2.66, 17.1], [-9.16, 3.54, 18.41], [-6.1, 1.76, 6.97], [-4.58, 0.88, 9.2], [-6.1, 5.29, 10.37], [-6.1, 1.76, 11.51], [-4.58, 0.88, 13.76], [-6.08, 1.77, 16.02], [-6.08, 0.02, 17.17], [-4.6, 0.89, 18.5], [-7.62, 4.4, 6.97], [-6.1, 3.52, 9.2], [-7.63, 2.64, 10.37], [-7.63, 4.4, 11.51], [-6.1, 3.52, 13.76], [-7.63, 4.4, 16.0], [-7.64, 2.66, 17.1], [-6.12, 3.52, 18.33], [-3.05, 1.76, 6.97], [-1.52, 0.88, 9.2], [-3.05, 5.29, 10.37], [-3.05, 1.76, 11.51], [-1.53, 0.88, 13.76], [-3.05, 1.74, 16.08], [-3.05, 0.01, 17.25], [-1.5, 0.89, 18.5], [-4.57, 4.4, 6.97], [-3.05, 3.52, 9.2], [-4.58, 2.64, 10.37], [-4.58, 4.4, 11.51], [-3.05, 3.52, 13.76], [-4.57, 4.42, 16.07], [-4.58, 2.63, 17.19], [-3.05, 3.48, 18.38], [-12.2, 1.76, 6.97], [-10.68, 0.88, 9.2], [-12.21, 5.29, 10.37], [-12.21, 1.76, 11.51], [-10.68, 0.88, 13.76], [-0.03, 1.77, 16.02], [-0.02, 0.02, 17.17], [-10.69, 0.91, 18.23], [-1.52, 4.4, 6.97], [-12.21, 3.52, 9.2], [-1.52, 2.64, 10.37], [-1.52, 4.4, 11.51], [0.0, 3.52, 13.76], [-1.54, 4.42, 16.07], [-1.53, 2.63, 17.19], [-12.19, 3.52, 18.33], [-9.16, 4.45, 33.4], [-9.17, 1.65, 33.31], [-7.12, 3.33, 32.67], [-7.13, 0.77, 32.18], [-9.16, 4.91, 31.15], [-9.16, 2.41, 31.01], [-7.13, 4.15, 30.12], [-7.13, 1.69, 29.87], [-9.16, 0.57, 28.97], [-9.16, 3.22, 28.44], [-7.13, 4.34, 27.59], [-7.13, 1.5, 27.4], [-9.16, 5.05, 26.4], [-9.16, 2.21, 26.2], [-7.13, 3.33, 25.35], [-7.12, 0.66, 24.82], [-9.16, 4.88, 23.86], [-9.16, 2.47, 23.79], [-7.08, 4.17, 22.7], [-7.14, 1.72, 22.71], [-9.16, 0.66, 21.67], [-9.16, 3.34, 21.13], [-7.26, 4.82, 20.38], [-7.13, 2.05, 20.3], [-1.02, 4.45, 33.4], [-1.03, 1.65, 33.31], [-11.19, 3.33, 32.67], [-11.2, 0.77, 32.18], [-1.02, 4.91, 31.15], [-1.02, 2.41, 31.01], [-11.2, 4.15, 30.12], [-11.2, 1.69, 29.87], [-1.02, 0.57, 28.97], [-1.02, 3.22, 28.44], [-11.2, 4.34, 27.59], [-11.2, 1.5, 27.4], [-1.02, 5.05, 26.4], [-1.02, 2.21, 26.2], [-11.2, 3.33, 25.35], [-11.2, 0.66, 24.82], [-1.06, 4.89, 23.86], [-1.03, 2.47, 23.79], [-11.24, 4.16, 22.7], [-11.19, 1.72, 22.71], [-0.96, 0.75, 21.59], [-1.02, 3.6, 20.68], [-11.07, 4.82, 20.39], [-11.2, 2.05, 20.3], [-5.09, 4.45, 33.4], [-5.1, 1.65, 33.31], [-3.06, 3.33, 32.67], [-3.06, 0.77, 32.18], [-5.09, 4.91, 31.15], [-5.09, 2.41, 31.01], [-3.06, 4.15, 30.12], [-3.06, 1.69, 29.87], [-5.09, 0.57, 28.97], [-5.09, 3.22, 28.44], [-3.06, 4.34, 27.59], [-3.06, 1.5, 27.4], [-5.09, 5.05, 26.4], [-5.09, 2.21, 26.2], [-3.06, 3.33, 25.35], [-3.06, 0.65, 24.84], [-5.05, 4.89, 23.86], [-5.09, 2.47, 23.79], [-3.06, 4.12, 22.66], [-3.06, 1.64, 22.74], [-5.16, 0.75, 21.59], [-5.1, 3.6, 20.68], [-3.06, 5.06, 20.5], [-3.06, 2.13, 20.43]], "largest_force_eV_per_A": 0.037}, "run_times": ["structure search with the learned potential PET-MAD and D3 (136 atoms): 204 s on 16 vCPUs (AMD EPYC).", "r²SCAN+rVV10 relaxation of a slab in our DFT code, 5 runs (64 to 136 atoms): 88 to 1,002 s each on 16 vCPUs (Intel Xeon).", "r²SCAN+rVV10 single point of a slab in our DFT code, 5 runs (64 to 136 atoms): 102 to 696 s each on 16 vCPUs (Intel Xeon)."]}